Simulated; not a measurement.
{"formula": "ZnSnSi2O6", "space_group": "C2/c", "property": "electric field gradients and quadrupole couplings", "method": {"name": "r²SCAN", "program": "dft", "known_error": "In our tests on 74 crystals, 83 quadrupole couplings of various elements lay typically 10% from the measured ones, and within 25% four times in five, though small ones can be far off."}, "notes": ["The gradients are for atoms at rest. Vzz is the tensor's principal value of largest size. A coupling is the size of eQVzz/h, for the isotope's tabulated quadrupole moment Q (Stone, IAEA, INDC(NDS)-0833, 2021). A site's number counts its element's sites in the structure's order.", "Spin–orbit coupling is left out, which can move the gradients at and beside Sn. In our tests it moved some heavy elements' by next to nothing, and Bi's in Bi₂Se₃ by over half.", "The remaining notes are on the crystal's structure and ground state.", "The gap in r²SCAN is typically 20 to 30% too narrow, by our tests."], "caution": "The crystal's structure or ground state is in some doubt; see the notes after the results.", "values": {"sites": {"Zn": {"Vzz_1e21_V_per_m2": 11.5, "asymmetry": 0.49, "Vzz_axis": "along b", "isotope": "67Zn", "quadrupole_coupling_size_MHz": 33.9, "highest_NQR_line_MHz": 9.74}, "Sn": {"Vzz_1e21_V_per_m2": -22.3, "asymmetry": 0.46}, "Si": {"Vzz_1e21_V_per_m2": -2.42, "asymmetry": 0.26}, "O1": {"Vzz_1e21_V_per_m2": -7.02, "asymmetry": 0.7, "isotope": "17O", "quadrupole_coupling_size_MHz": 4.34, "highest_NQR_line_MHz": 1.21}, "O2": {"Vzz_1e21_V_per_m2": 6.3, "asymmetry": 0.54, "isotope": "17O", "quadrupole_coupling_size_MHz": 3.9, "highest_NQR_line_MHz": 1.11}, "O3": {"Vzz_1e21_V_per_m2": 10.3, "asymmetry": 0.05, "isotope": "17O", "quadrupole_coupling_size_MHz": 6.39, "highest_NQR_line_MHz": 1.92}}}, "structure": {"cell": {"a": 10.815, "b": 9.629, "c": 5.437, "beta": 110.2}, "sites": [["Zn", "4e", 0, 0.2132, 0.25], ["Sn", "4e", 0, 0.6498, 0.25], ["Si", "8f", 0.2285, 0.0945, 0.7192], ["O", "8f", 0.0905, 0.1812, 0.6179], ["O", "8f", 0.1441, 0.3071, 0.167], ["O", "8f", 0.2277, -0.0084, 0.9586]], "relaxed_in": "r²SCAN", "starting_structure": "a calculated one from the Materials Project"}, "ground_state": {"method": "r²SCAN", "program": "dft", "energy_above_hull_meV_per_atom": 86, "magnetic_order": "none"}, "notes_on_the_results": {"notes": ["The remaining notes are on the crystal's structure and ground state.", "The crystal's relaxation moved far from the starting structure."]}, "run_times": {"this_property": ["r²SCAN single point with electric field gradients (20 atoms, 144 k-points): 7 s on 16 vCPUs (AMD EPYC)."]}}